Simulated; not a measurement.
{"material": "amorphous Nd₂O₃ on monolayer MoSe₂", "family": "amorphous insulators on monolayer channels", "design": {"channel": "MoSe2", "host": "Nd", "guest": null, "share": 0.4, "nitrogen": 0}, "what": "one periodic stack of amorphous Nd₂O₃ and monolayer MoSe₂, with two interfaces", "formula": "Mo12Nd44H8O70Se24", "method": "A stack is periodic, with one perfect trigonal prismatic sheet of 12 formula units between the two faces of a film of the insulator. The film was melted and quenched alone by the learned potential PET-MAD, with every mass set to 25 u, and four hydrogens on each face, which extra anions balance (two H₂O in an oxide). Restraints kept it within 21 Å, the anions apart, and each hydrogen on an anion near its face. That potential, with D3's dispersion, laid the sheet on the film and set the stack's height. Then r²SCAN+rVV10 relaxed its atoms for up to about eight steps at Γ, and r²SCAN at one other k-point lined up the sheet and the film's middle by the potentials at their atoms. The insulator's edges are medians over 6 cells of the glass alone, which PET-MAD quenched and r²SCAN relaxed. They are from PBE0 with 1/ε∞ of exact exchange, in one snapshot of PET-MAD's zero-point and 300 K vibrations. The sheet is cut from the 2H crystal, as r²SCAN+rVV10 relaxes that. Its edges are the free sheet's in HSE06, each moved as spin–orbit coupling moves r²SCAN's. The code is our DFT code, but for the crystal, the spin–orbit shifts and the glass's ε∞, which are VASP's.", "check_against_measurements": {"summary": "This method failed its check, against 20 barriers for holes by photoemission on MoS₂ and WS₂ of one or more layers. A change of insulator was 1.31 eV off (root mean square), where 0.5 was allowed and predicting no change gives 1.28. The values were 1.0 eV off, and the worst, one each of TiO₂ and ZnO, 2.5 eV. Three changes of channel on silica were 0.95 eV off, against 0.57. Six conduction edges by internal photoemission were from 0.4 eV too low to 1.4 eV too high. These figures are from before hydrogen was tethered to the anions in the melt. The channel's gap, which the barrier for electrons subtracts, is unchecked, as are the density, the permittivity and the bonds.", "properties": {}}, "known_limit": "Where our DFT code holds a lanthanide's 4f shell in the core, it uses pslibrary's PAW files with an added f projector. That projector was set by agreement with VASP, so a repeat in VASP isn't wholly independent.", "caveats": ["The barriers rest on the dipoles of the film's faces, which the potential and the assumed amount of hydrogen set, and the standard errors leave that out. The potential feels no long-range field, and nothing keeps a film unpolarised. So a stack's barriers are for the film's middle, between faces whose own can differ by 2 eV. An insulator that is grown on a sheet may meet it quite differently, and its screening of the sheet's gap isn't included.", "A stack has a gap if r²SCAN gives it over 0.3 eV at its one k-point. The others are averaged in, and the mean is unsound if they are the majority.", "The learned potential treated Nd as La. DFT has Nd with its 4f shell in the core, so the edges leave out any 4f levels.", "By our own rule, a cell is partly crystallised if its cations' strongest Bragg peak is over half a perfect crystal's. Glassy ones have 0.15 to 0.4 of it, and some lie between.", "The hybrid's gaps of these glasses can miss those of real films by about 2 eV either way. Silica's is 9.9 eV against a measured 8.9 (Afanas'ev and Stesmans, 2000).", "The quick quench leaves defects in some films, such as molecules of water, or silicon with under four anions."], "caution": "Some of these results are doubtful; see the notes after them.", "this_stack": {"electron_barrier_ev": 3.296, "hole_barrier_ev": -0.142, "r2scan_gap_at_one_k_point_ev": 0.74}, "mean_of_all_stacks": {"electron_barrier_ev": 3.216, "hole_barrier_ev": -0.063, "percent_with_a_gap": 87.5}, "partly_crystallised": false, "strongest_bragg_peak_of_the_cations": 0.264, "closest_pair_across_without_hydrogen": {"atoms": "Se–O", "angstrom": 3.0}, "hydrogens_on_no_anion": 0, "oxygens_with_two_or_more_hydrogens": 0, "quench_ps": 15.0, "structure_from_learned_potential": {"lattice_angstrom": [[11.46, 0.0, 0.0], [-5.73, 9.924, 0.0], [0.0, 0.0, 25.701]], "sites_fractional": [["Mo", 0.1507, 0.6493, 0.0548], ["Se", 0.8164, 0.3145, 0.9904], ["Se", 0.8177, 0.3158, 0.1188], ["Mo", 0.3178, 0.9804, 0.0567], ["Se", 0.9846, 0.6497, 0.9903], ["Se", 0.9832, 0.6469, 0.1195], ["Mo", 0.1511, 0.1484, 0.0551], ["Se", 0.8184, 0.8153, 0.9914], ["Se", 0.8165, 0.8145, 0.121], ["Mo", 0.3182, 0.4819, 0.0538], ["Se", 0.9838, 0.1474, 0.9909], ["Se", 0.9855, 0.1502, 0.1189], ["Mo", 0.4842, 0.8148, 0.0554], ["Se", 0.1503, 0.4828, 0.9894], ["Se", 0.1526, 0.4821, 0.1172], ["Mo", 0.4846, 0.3161, 0.0547], ["Se", 0.1491, 0.9764, 0.9941], ["Se", 0.1503, 0.9823, 0.1203], ["Mo", 0.6522, 0.6487, 0.0551], ["Se", 0.3173, 0.3144, 0.9901], ["Se", 0.3169, 0.316, 0.1184], ["Mo", 0.8176, 0.9808, 0.0557], ["Se", 0.4856, 0.6488, 0.9908], ["Se", 0.484, 0.6472, 0.1189], ["Mo", 0.6509, 0.1488, 0.0553], ["Se", 0.3179, 0.816, 0.9907], ["Se", 0.3174, 0.8134, 0.1206], ["Mo", 0.8178, 0.4825, 0.0543], ["Se", 0.4822, 0.1463, 0.9913], ["Se", 0.4849, 0.1503, 0.1195], ["Mo", 0.9817, 0.8126, 0.0565], ["Se", 0.6508, 0.4818, 0.9899], ["Se", 0.6516, 0.4816, 0.1185], ["Mo", 0.9841, 0.3155, 0.0543], ["Se", 0.6521, 0.9829, 0.9919], ["Se", 0.6509, 0.9819, 0.12], ["Nd", 0.9851, 0.7516, 0.5425], ["Nd", 0.1936, 0.1284, 0.6085], ["O", 0.1639, 0.2862, 0.418], ["O", 0.0454, 0.85, 0.6299], ["O", 0.6613, 0.0582, 0.3798], ["O", 0.7631, 0.4147, 0.4312], ["O", 0.5788, 0.3331, 0.7768], ["O", 0.9938, 0.9081, 0.8231], ["O", 0.4353, 0.2984, 0.4492], ["Nd", 0.8843, 0.1066, 0.5762], ["O", 0.3201, 0.6086, 0.7384], ["O", 0.1999, 0.6812, 0.8323], ["O", 0.6353, 0.2637, 0.8756], ["Nd", 0.1869, 0.4694, 0.6321], ["O", 0.5197, 0.3105, 0.3191], ["Nd", 0.9192, 0.8652, 0.2986], ["O", 0.7681, 0.6374, 0.4885], ["O", 0.3614, 0.6915, 0.6102], ["O", 0.1565, 0.1076, 0.5107], ["Nd", 0.2812, 0.2208, 0.3616], ["Nd", 0.2066, 0.8835, 0.8372], ["O", 0.3573, 0.7514, 0.3423], ["Nd", 0.8729, 0.6542, 0.4112], ["O", 0.9599, 0.0977, 0.2515], ["O", 0.4967, 0.7423, 0.4699], ["O", 0.3094, 0.3596, 0.6609], ["O", 0.5844, 0.171, 0.5003], ["O", 0.8648, 0.5176, 0.7327], ["O", 0.3698, 0.8898, 0.4587], ["O", 0.7542, 0.7076, 0.3513], ["Nd", 0.4737, 0.131, 0.7328], ["O", 0.0583, 0.3737, 0.7089], ["O", 0.2835, 0.066, 0.6753], ["O", 0.9088, 0.2926, 0.8603], ["Nd", 0.5227, 0.4348, 0.6244], ["O", 0.8632, 0.8846, 0.5631], ["O", 0.1233, 0.2966, 0.5724], ["Nd", 0.1016, 0.5947, 0.7492], ["Nd", 0.9616, 0.4091, 0.4738], ["O", 0.5328, 0.8193, 0.8816], ["O", 0.4786, 0.9735, 0.6703], ["O", 0.028, 0.7552, 0.325], ["Nd", 0.6279, 0.5523, 0.7582], ["O", 0.0071, 0.0704, 0.6605], ["O", 0.6122, 0.3026, 0.657], ["Nd", 0.0923, 0.9898, 0.7356], ["Nd", 0.277, 0.3541, 0.4988], ["O", 0.5811, 0.0557, 0.2562], ["Nd", 0.4514, 0.8093, 0.2615], ["Nd", 0.5107, 0.7792, 0.6868], ["O", 0.493, 0.5044, 0.5401], ["O", 0.0331, 0.0203, 0.3577], ["O", 0.7707, 0.5905, 0.6038], ["O", 0.3469, 0.066, 0.3873], ["Nd", 0.2252, 0.8357, 0.3843], ["Nd", 0.3334, 0.0621, 0.4906], ["O", 0.172, 0.8318, 0.7468], ["Nd", 0.791, 0.4031, 0.8166], ["O", 0.2475, 0.8803, 0.5566], ["Nd", 0.2387, 0.841, 0.6477], ["Nd", 0.5938, 0.2294, 0.3838], ["Nd", 0.617, 0.3993, 0.5026], ["O", 0.0841, 0.4142, 0.3148], ["O", 0.7522, 0.586, 0.8323], ["O", 0.9706, 0.5386, 0.5403], ["Nd", 0.8604, 0.1514, 0.7125], ["Nd", 0.5195, 0.512, 0.2855], ["O", 0.4435, 0.5372, 0.3667], ["Nd", 0.4435, 0.2673, 0.8503], ["O", 0.4255, 0.4515, 0.8071], ["O", 0.7608, 0.5327, 0.2527], ["Nd", 0.6362, 0.0092, 0.4695], ["Nd", 0.5762, 0.1228, 0.5996], ["Nd", 0.6475, 0.0703, 0.8536], ["O", 0.7329, 0.9377, 0.6719], ["Nd", 0.2366, 0.3415, 0.7486], ["Nd", 0.7686, 0.792, 0.8561], ["O", 0.8167, 0.0081, 0.8684], ["O", 0.2888, 0.323, 0.2862], ["O", 0.3761, 0.5856, 0.2456], ["O", 0.0564, 0.837, 0.4528], ["O", 0.6048, 0.6393, 0.6745], ["O", 0.8127, 0.234, 0.6236], ["O", 0.2006, 0.5125, 0.4789], ["O", 0.7632, 0.3013, 0.3122], ["Nd", 0.9879, 0.0405, 0.4454], ["Nd", 0.6129, 0.2717, 0.2437], ["O", 0.4259, 0.0323, 0.822], ["Nd", 0.772, 0.0997, 0.3026], ["O", 0.0195, 0.1438, 0.7678], ["O", 0.6146, 0.7391, 0.7888], ["O", 0.6547, 0.8551, 0.2945], ["Nd", 0.5933, 0.7659, 0.3831], ["Nd", 0.9539, 0.5166, 0.3076], ["O", 0.2269, 0.1033, 0.8859], ["O", 0.0135, 0.4795, 0.2244], ["Nd", 0.0336, 0.1374, 0.8548], ["O", 0.0933, 0.6076, 0.6571], ["O", 0.4262, 0.2275, 0.5681], ["Nd", 0.3167, 0.725, 0.5199], ["O", 0.763, 0.8835, 0.447], ["O", 0.883, 0.1699, 0.4877], ["O", 0.707, 0.1628, 0.7715], ["O", 0.1741, 0.3967, 0.8349], ["O", 0.2764, 0.1562, 0.7783], ["Nd", 0.3803, 0.6307, 0.8282], ["Nd", 0.8551, 0.464, 0.6439], ["Nd", 0.6524, 0.7371, 0.5241], ["Nd", 0.2327, 0.5145, 0.3823], ["O", 0.052, 0.5755, 0.3986], ["Nd", 0.1664, 0.3846, 0.2395], ["Nd", 0.8331, 0.8117, 0.6486], ["O", 0.6466, 0.9729, 0.5568], ["O", 0.4687, 0.3455, 0.2145], ["H", 0.785, 0.563, 0.2173], ["H", 0.9401, 0.0792, 0.2149], ["H", 0.3805, 0.2948, 0.2309], ["H", 0.9902, 0.5078, 0.1927], ["H", 0.508, 0.8136, 0.9176], ["H", 0.2263, 0.0968, 0.9233], ["H", 0.0896, 0.3928, 0.8441], ["H", 0.9134, 0.3154, 0.8967]]}, "structure_after_r2scan": {"lattice_angstrom": [[11.46, 0.0, 0.0], [-5.73, 9.924, 0.0], [0.0, 0.0, 25.701]], "sites_fractional": [["Mo", 0.1512, 0.6135, 0.0536], ["Se", 0.8167, 0.2782, 0.9875], ["Se", 0.8181, 0.2808, 0.1176], ["Mo", 0.3194, 0.947, 0.0548], ["Se", 0.9856, 0.6134, 0.9877], ["Se", 0.9817, 0.6124, 0.1166], ["Mo", 0.1523, 0.1143, 0.0528], ["Se", 0.8177, 0.7803, 0.9876], ["Se", 0.8173, 0.78, 0.1173], ["Mo", 0.3195, 0.4477, 0.0532], ["Se", 0.9858, 0.1141, 0.9877], ["Se", 0.9855, 0.1141, 0.1173], ["Mo", 0.4858, 0.7802, 0.0537], ["Se", 0.152, 0.4478, 0.9884], ["Se", 0.1514, 0.4455, 0.1173], ["Mo", 0.4857, 0.2807, 0.0533], ["Se", 0.1528, 0.9445, 0.9899], ["Se", 0.1499, 0.9466, 0.1181], ["Mo", 0.6513, 0.6126, 0.0525], ["Se", 0.3204, 0.2828, 0.9886], ["Se", 0.3184, 0.2802, 0.118], ["Mo", 0.8186, 0.9477, 0.0526], ["Se", 0.4849, 0.6144, 0.988], ["Se", 0.4865, 0.6128, 0.1182], ["Mo", 0.6512, 0.1132, 0.0533], ["Se", 0.3181, 0.7806, 0.9898], ["Se", 0.3189, 0.7792, 0.1191], ["Mo", 0.8173, 0.4459, 0.0517], ["Se", 0.4839, 0.1124, 0.9886], ["Se", 0.4865, 0.1156, 0.1188], ["Mo", 0.9836, 0.7792, 0.0528], ["Se", 0.6504, 0.4455, 0.987], ["Se", 0.6528, 0.447, 0.1173], ["Mo", 0.9843, 0.2796, 0.0526], ["Se", 0.6517, 0.947, 0.9884], ["Se", 0.6529, 0.9474, 0.1182], ["Nd", 0.9807, 0.7596, 0.5452], ["Nd", 0.2067, 0.1584, 0.6069], ["O", 0.1614, 0.2966, 0.422], ["O", 0.0368, 0.853, 0.636], ["O", 0.6568, 0.0741, 0.3857], ["O", 0.7609, 0.4183, 0.4358], ["O", 0.5746, 0.3491, 0.771], ["O", 0.9967, 0.9242, 0.8162], ["O", 0.4342, 0.3078, 0.45], ["Nd", 0.8868, 0.1162, 0.5779], ["O", 0.3367, 0.6253, 0.7365], ["O", 0.1999, 0.6958, 0.8266], ["O", 0.6264, 0.2631, 0.8744], ["Nd", 0.2039, 0.4849, 0.6314], ["O", 0.5149, 0.3131, 0.3248], ["Nd", 0.9082, 0.8728, 0.3134], ["O", 0.7644, 0.6428, 0.4907], ["O", 0.3762, 0.7052, 0.6075], ["O", 0.161, 0.1213, 0.5132], ["Nd", 0.2826, 0.235, 0.3674], ["Nd", 0.2053, 0.8956, 0.8242], ["O", 0.3479, 0.7527, 0.3527], ["Nd", 0.8683, 0.6503, 0.4152], ["O", 0.9217, 0.0571, 0.258], ["O", 0.4967, 0.7555, 0.475], ["O", 0.3207, 0.3725, 0.6618], ["O", 0.5824, 0.178, 0.4988], ["O", 0.8836, 0.4945, 0.7298], ["O", 0.3712, 0.9014, 0.4621], ["O", 0.732, 0.6878, 0.3555], ["Nd", 0.4765, 0.147, 0.7258], ["O", 0.0768, 0.39, 0.7053], ["O", 0.2848, 0.079, 0.672], ["O", 0.8984, 0.3006, 0.8496], ["Nd", 0.5358, 0.4526, 0.6255], ["O", 0.8632, 0.894, 0.5617], ["O", 0.1317, 0.3136, 0.5724], ["Nd", 0.1113, 0.6043, 0.7424], ["Nd", 0.9556, 0.4138, 0.4776], ["O", 0.5037, 0.8449, 0.8779], ["O", 0.4765, 0.9863, 0.6658], ["O", 0.0176, 0.756, 0.3321], ["Nd", 0.6044, 0.5647, 0.7606], ["O", 0.0098, 0.0861, 0.6549], ["O", 0.6204, 0.317, 0.6546], ["Nd", 0.0947, 0.0074, 0.7262], ["Nd", 0.2786, 0.3668, 0.4999], ["O", 0.5819, 0.06, 0.2595], ["Nd", 0.4525, 0.8201, 0.2761], ["Nd", 0.5151, 0.7997, 0.6803], ["O", 0.4936, 0.5131, 0.5424], ["O", 0.0361, 0.0359, 0.3666], ["O", 0.771, 0.6042, 0.6044], ["O", 0.3382, 0.0733, 0.3929], ["Nd", 0.2163, 0.8437, 0.3924], ["Nd", 0.3358, 0.0732, 0.4929], ["O", 0.167, 0.841, 0.7398], ["Nd", 0.7792, 0.409, 0.8074], ["O", 0.2348, 0.8829, 0.5566], ["Nd", 0.237, 0.8557, 0.6457], ["Nd", 0.5904, 0.2346, 0.3922], ["Nd", 0.6122, 0.4068, 0.5047], ["O", 0.0879, 0.4223, 0.3172], ["O", 0.7613, 0.6029, 0.8232], ["O", 0.9532, 0.5389, 0.5435], ["Nd", 0.8672, 0.1753, 0.7089], ["Nd", 0.5274, 0.5175, 0.2957], ["O", 0.4294, 0.5323, 0.3714], ["Nd", 0.4336, 0.2619, 0.8422], ["O", 0.4175, 0.4584, 0.8115], ["O", 0.7653, 0.5216, 0.2564], ["Nd", 0.6313, 0.0094, 0.4732], ["Nd", 0.5856, 0.1386, 0.5981], ["Nd", 0.6458, 0.0819, 0.8454], ["O", 0.7389, 0.9579, 0.6731], ["Nd", 0.2376, 0.3529, 0.7475], ["Nd", 0.7845, 0.8078, 0.8498], ["O", 0.8194, 0.0187, 0.8723], ["O", 0.2963, 0.3308, 0.2867], ["O", 0.4025, 0.6085, 0.2503], ["O", 0.0539, 0.8301, 0.4562], ["O", 0.6089, 0.6541, 0.6767], ["O", 0.8208, 0.2499, 0.6228], ["O", 0.1966, 0.5238, 0.4818], ["O", 0.7672, 0.311, 0.3158], ["Nd", 0.9871, 0.0559, 0.4518], ["Nd", 0.6066, 0.2756, 0.2546], ["O", 0.4265, 0.051, 0.8138], ["Nd", 0.766, 0.1063, 0.3102], ["O", 0.0207, 0.1571, 0.7622], ["O", 0.6128, 0.7545, 0.7958], ["O", 0.6498, 0.8639, 0.309], ["Nd", 0.5842, 0.7576, 0.3907], ["Nd", 0.9593, 0.5259, 0.3106], ["O", 0.2165, 0.1096, 0.8825], ["O", 0.0797, 0.5572, 0.2313], ["Nd", 0.0324, 0.1453, 0.8471], ["O", 0.1048, 0.6206, 0.652], ["O", 0.4347, 0.2417, 0.5676], ["Nd", 0.3136, 0.734, 0.5218], ["O", 0.7606, 0.891, 0.448], ["O", 0.8843, 0.179, 0.4896], ["O", 0.7012, 0.1699, 0.7646], ["O", 0.1703, 0.4085, 0.8322], ["O", 0.2746, 0.1675, 0.7733], ["Nd", 0.376, 0.6447, 0.8253], ["Nd", 0.8649, 0.4766, 0.639], ["Nd", 0.6543, 0.7432, 0.5252], ["Nd", 0.2223, 0.5194, 0.3885], ["O", 0.0392, 0.5713, 0.4008], ["Nd", 0.1963, 0.4253, 0.2461], ["Nd", 0.8293, 0.8244, 0.646], ["O", 0.6516, 0.9872, 0.5607], ["O", 0.4872, 0.3716, 0.2149], ["H", 0.7802, 0.5627, 0.2224], ["H", 0.8929, 0.0369, 0.2223], ["H", 0.3957, 0.3259, 0.2292], ["H", 0.0487, 0.587, 0.2022], ["H", 0.453, 0.8421, 0.9083], ["H", 0.207, 0.0862, 0.9188], ["H", 0.0833, 0.403, 0.8376], ["H", 0.9037, 0.3224, 0.8862]]}, "definitions": "The barrier for holes is the channel's valence edge less the insulator's, and that for electrons is the insulator's conduction edge less the channel's. By our own rule, the glass's valence edge passes over one filled level for every 20 anions, which in oxides usually puts it 0.2 to 0.7 eV under the highest, and with nitrogen can put it further. Its conduction edge passes over up to as many empty levels that are spread over fewer than ten atoms.", "notes_on_the_results": {"caveats": ["Half or more of this design's stacks partly crystallised, so its mean barriers aren't those of a wholly amorphous insulator."]}, "run_times": ["r²SCAN and HSE06 on the channel in our DFT code, 2 runs (3 to 12 atoms): 10 to 58 s each on 16 vCPUs (AMD EPYC).", "melt, quench and vibrations of the glass with PET-MAD, 6 runs (95 atoms): 1,860 to 2,078 s each on 4 vCPUs (AMD EPYC).", "r²SCAN relaxation of the glass in our DFT code, 6 runs (95 atoms): 143 to 691 s each on 16 vCPUs (AMD EPYC, Intel Xeon).", "levels of the glass in our DFT code, once with HSE06 and twice with dielectric-dependent PBE0, 6 runs (95 atoms): 255 to 420 s each on 16 vCPUs (AMD EPYC, Intel Xeon).", "melt and quench of the film with PET-MAD, 16 runs (122 atoms): 848 to 1,740 s each on 4 vCPUs (AMD EPYC, Intel Xeon).", "relaxation of the sheet on the film with PET-MAD and D3, 16 runs (158 atoms): 372 to 625 s each on 4 vCPUs (AMD EPYC).", "r²SCAN+rVV10 relaxation of the stack in our DFT code, 16 runs (158 atoms): 96 to 203 s each on 16 vCPUs (AMD EPYC, Intel Xeon)."]}